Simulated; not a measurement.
{"formula": "KEuS2", "space_group": "R-3m", "property": "magnetic ordering temperature, exchange couplings and magnons", "method": {"name": "r²SCAN+U (U = 5.4 eV on Eu) linear response, with a classical Monte Carlo", "program": "The DFT code and UppASD 6.0.2", "known_error": "Our tests had too few crystals with such spins to give its error."}, "notes": ["These values belong to the calculated collinear order, which may well not be the real one, and another order would have others.", "The spins are turned slightly, with all the electrons free to relax, and the energy is mapped on E = −Σ J e·e over pairs of unit vectors, so a positive J favours parallel spins.", "The response is on a k-mesh of 256 points, with 52 empty bands and a smearing of 0.05 eV.", "The Curie–Weiss temperature is much rougher than an ordering temperature, and can have the wrong sign where couplings compete.", "The remaining notes are on the crystal's structure and ground state.", "r²SCAN can make the volume of a compound of divalent Eu 5% too small. It also binds trivalent Eu too weakly, by about 0.6 eV for each Eu atom beyond its usual error, in our test against measurement."], "caution": "Some of these results are doubtful; see the notes after them.", "values": {"curie_temperature_K": null}, "structure": {"cell": {"a": 4.16, "c": 21.511}, "sites": [["K", "3a", 0, 0, 0], ["Eu", "3b", 0, 0, 0.5], ["S", "6c", 0, 0, 0.2352]], "relaxed_in": "r²SCAN+rVV10", "starting_structure": "a measured one from the Crystallography Open Database"}, "ground_state": {"method": "r²SCAN+rVV10", "program": "dft", "energy_above_hull_meV_per_atom": 20, "magnetic_order": "ferromagnetic", "kind_of_order_is_decided_in_this_method": false}, "notes_on_the_results": {"notes": ["None of the figures below is given as a value, since its Eu has the moment of the trivalent ion, whose real orbital moment cancels its spin, so that the real crystal may lack the model's spins on Eu.", "In this calculation it is an insulator. That is judged on a k-mesh, between whose points so narrow a gap may close. Its spins are Eu 5.99 μB, with what they induce around them.", "The chief couplings in meV, each with the first atom's number of such neighbours: Eu–Eu +0.32 (6 at 4.16 Å), −0.03 (6 at 7.21 Å), −0.07 (6 at 8.32 Å), −0.03 (6 at 8.63 Å).", "All of one atom's couplings add up to: Eu +1.21 meV. The model fades them out between 7 and 14 Å, and each sum is of the faded ones, though the chief couplings are given whole.", "Cooled in UppASD, the model ends in another collinear order, 0.21 meV per spin below this order. That gain is 25.7% of the cooled state's energy. In that state the Eu–Eu pairs at 8.63 Å that are parallel in this order have a mean cosine of −1.00, and the Eu–Eu pairs at 9.58 Å that are parallel in this order have a mean cosine of −1.00.", "In a classical Monte Carlo (UppASD) the cooled state orders at 3.5 K, against 6.3 K in mean field. That state isn't the collinear order that was calculated. The Curie–Weiss temperature is +4.7 K.", "In our tests this response put near neighbours' couplings up to about 4 meV too far in favour of the order that it started from. With couplings as weak as these, that can decide whether the order is stable, and raise its temperature and its magnons' energies and speeds.", "The remaining notes are on the crystal's structure and ground state.", "Its Eu has a moment of about 6 μB, which marks it as trivalent, or nearly so. The real trivalent ion has no moment in its ground state, since its orbital moment, which is left out here, cancels its spin. r²SCAN+rVV10 also puts its one empty majority-spin 4f level at or just above the Fermi level, which closes any real gap or makes it far too narrow.", "The magnetic order is undecided, since the lowest states are too close to rank with confidence.", "r²SCAN puts europium's filled 4f states too high, which often closes a gap, and then makes its magnetic order unreliable. In that functional the crystal's electrons nearly fill whole bands, so the real one may well be a semiconductor.", "r²SCAN+rVV10 can choose the wrong magnetic order in a metal."]}, "run_times": {"this_property": ["r²SCAN+U single point (4 atoms, 196 k-points, spin-polarised, light settings): 6 s on 4 vCPUs (AMD EPYC).", "r²SCAN+U single point with exchange couplings (4 atoms, 256 k-points, spin-polarised): 79 s on 16 vCPUs (AMD EPYC).", "UppASD, classical Heisenberg Monte Carlo temperature scan with the model's ground state (1 spin and 48 couplings per cell, supercells of some thousands of spins): 56 s on 16 vCPUs (AMD EPYC).", "Together these used 36 vCPU-minutes."]}}